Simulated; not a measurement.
{"formula": "AcSbOS2", "space_group": "P4/nmm", "property": "refractive index and optical absorption", "method": {"name": "r²SCAN+rVV10 by independent particles, moved to HSE06's gap, without excitons, local fields, phonons or spin–orbit coupling", "program": "dft", "known_error": "In our tests on 54 crystals with direct gaps over 1.2 eV, it missed the refractive index measured below the gap by 3% on average, while Abbe numbers were about a quarter too high, and absorption near the edge was often only half the measured."}, "notes": ["Local fields would lower the index and the absorption most for light polarised perpendicular to its layers. In our tests on four layered semiconductors, that index less the one within the layers was 0.2 to 0.6 too high, so a large birefringence may be half the real one, and a small one many times too small or of the wrong sign. If p, d or f levels of Sb form a band edge, spin–orbit coupling mixes them, which can shrink the spread between polarisations.", "Coordinates of k are in the reciprocal axes of the conventional cell."], "caution": "Some of these results are doubtful; see the notes after them.", "structure": {"origin_choice": 2, "cell": {"a": 4.066, "c": 13.899}, "sites": [["Ac", "2c", 0.25, 0.25, 0.0972], ["Sb", "2c", 0.25, 0.25, 0.6279], ["O", "2a", 0.75, 0.25, 0], ["S", "2c", 0.25, 0.25, 0.383], ["S", "2c", 0.25, 0.25, 0.7988]], "relaxed_in": "r²SCAN+rVV10", "starting_structure": "a calculated one from the Alexandria database"}, "values": {"refractive_index_at_long_wavelengths": 4.08, "electronic_permittivity": 17.6, "refractive_index_at_589_nm": 2.61, "refractive_index_at_589_nm_by_polarisation": {"across c": 2.37, "along c": 3.09}, "birefringence_at_long_wavelengths": 2.067, "birefringence_at_589_nm": 0.713, "abbe_number": null, "onset_of_direct_absorption_at_1_per_μm_eV": 0.67, "onset_above_band_gap_eV": 0.0, "onset_of_direct_absorption_at_10_per_μm_eV": 1.06, "direct_absorption_at_589_nm_per_μm": 48, "efficiency_of_an_ideal_solar_cell_0.5_μm_thick_by_direct_absorption_percent": 22.2}, "ground_state": {"method": "r²SCAN+rVV10", "program": "dft", "energy_above_hull_meV_per_atom": 16, "magnetic_order": "none"}, "notes_on_the_results": {"notes": ["Every transition is moved up by 0.23 eV, which makes the least direct gap 0.67 eV, as in HSE06. That is also its band gap.", "The transition across r²SCAN+rVV10's least direct gap, at a point near k = (0.48, 0, 0), is allowed: its Kane energy 2|p|²/m is 1.93 eV, as a mean over polarisations (2.9 across c and 0.00 along c).", "Some polarisation reaches 1 per μm at 0.67 eV, and at 1.81 eV all of them do, a spread of 1.15 eV. By axis, it is first reached at 0.67 eV across c and 1.81 eV along c.", "Up to 8 eV, the mean ε₂, smoothed by 0.1 eV, has peaks of 21 at 1.6 eV, 12 at 2.6 eV, 6.6 at 4.8 eV and 7.6 at 7.7 eV.", "Light of 589 nm lies above the direct gap, so the index there is the real part of a complex one, which we haven't tested and which can change fast with the wavelength. The mean index doesn't rise from 656 nm to 486, where it is 3.65 and 3.09, so it has no Abbe number.", "The mean indices, the absorption, its onsets and the efficiency are from n and k averaged over the three principal polarisations, whose permittivities are the eigenvalues of the complex tensor. The electronic permittivity is the mean of those eigenvalues in the static limit, and so needn't be the mean index squared. At 589 nm the three polarisations have indices of 2.37, 2.37 and 3.09, and coefficients 4πk/λ of 69, 69 and 6.7 per μm. Where the polarisations differ much, a real film or powder can be far from their mean, depending on its grains' size and orientation. Strong transitions at lower photon energies push at least one polarisation's ε₁ near or below zero there. Local fields and those transitions' lifetimes would move and weaken that resonance, so the values at this wavelength are only rough.", "Sunlight (AM1.5G) offers 61.1 mA/cm² above the band gap of 0.67 eV, of which a film 500 nm thick on a mirror, with no reflection at its front, absorbs 61.0. With only the radiative loss of a perfect absorber with that gap, a film's efficiency would be 22.2%.", "Spin–orbit coupling, which is left out, narrows the least direct gap by 0.11 eV, and may move the onsets by as much.", "The onsets share the error of HSE06's gap. In our tests on 27 semiconductors to which it gave under 1 eV, HSE06 missed the measured gap by 0.2 eV on average.", "The remaining notes are on the crystal's structure and ground state.", "In r²SCAN+rVV10, a gap as narrow as this crystal's is often half the real one, or less."]}, "run_times": {"this_property": ["HSE06 single point with band energies (10 atoms, 98 k-points, bands at 6 k-points): 37 s on 32 vCPUs (AMD EPYC).", "r²SCAN+rVV10 single point with independent-particle optics, 2 runs (10 atoms, 144 k-points): 49 s (1 k-point for the optics, 37 empty bands) and 11 min (68 empty bands, k·p interpolation between the k-points) on 4 vCPUs (Intel Xeon).", "Together these used 66 vCPU-minutes."]}}